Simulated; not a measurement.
{"formula": "Fr2PuBr6", "space_group": "Fm-3m", "property": "Bader charges", "method": {"name": "r²SCAN+U (U = 1 eV on Pu), with Bader's analysis of the density", "program": "our DFT code", "known_error": "In our tests on over 100 crystals, our DFT code's and VASP's mean charges of an element differed by 0.01 e in the median, and by about 0.3 e at most, in perchlorates, where our DFT code's match a calculation with all the electrons."}, "notes": ["A Bader charge is not an oxidation state: in a salt it's usually smaller, and in an alloy it also counts how the atoms share the space.", "Our own script averages the atoms' charges, and gives any maximum of the density on a bond between two like atoms of a non-metal or metalloid to those atoms.", "The values leave out spin–orbit coupling.", "The remaining notes are on the crystal's structure and ground state.", "Nearly all the compounds of Fr from which the hull is built are copies of like elements' compounds, so a missing competing phase is likelier than usual.", "r²SCAN+U can choose the wrong magnetic order, or give one to a crystal that really has none."], "caution": "The crystal's structure or ground state is in some doubt; see the notes after the results.", "structure": {"cell": {"a": 11.285}, "sites": [["Fr", "8c", 0.25, 0.25, 0.25], ["Pu", "4a", 0, 0, 0], ["Br", "24e", 0.2449, 0, 0]], "relaxed_in": "r²SCAN+U (U = 1 eV on Pu)", "starting_structure": "a guess, made by putting other elements into another crystal's structure, with its cell estimated from like compounds, by learned potentials and a fit to DFT's volumes"}, "values": {"mean_charges_e": {"Fr": 0.88, "Pu": 2.09, "Br": -0.64}, "mean_basin_volumes_Å3": {"Fr": 44.9, "Pu": 19.0, "Br": 41.3}}, "ground_state": {"method": "r²SCAN+U", "program": "our DFT code", "energy_above_hull_meV_per_atom": 0, "magnetic_order": "antiferromagnetic"}, "notes_on_the_results": {"notes": ["The remaining notes are on the crystal's structure and ground state.", "The ground state's moments on plutonium are the spins alone, without the orbital moments that spin–orbit coupling brings. The real moments on plutonium, and their order, may be quite different, or they may vanish.", "The spins lie 7.9 Å or more apart and hardly couple, so they would be paramagnetic at all but the lowest temperatures.", "An order of the f orbitals strains the crystal by up to 1.0% and shifts atoms by up to 0.03 Å, which is averaged out in the structure that is given."]}, "run_times": {"this_property": ["Our DFT code, r²SCAN+U single point with Bader charges (18 atoms, 64 k-points, spin-polarised): 68 s on 16 vCPUs (Intel Xeon)."]}}